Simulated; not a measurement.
{"formula": "ScSn2", "space_group": "I4_1/amd", "property": "surface energy and work function", "of": {"face": "(1 0 1)", "termination": "Sn, with Sn at 0.39 Å, Sc at 0.71 Å, Sn at 1.05 Å, Sn at 1.44 Å and Sc at 1.76 Å beneath it as cut"}, "method": {"name": "r²SCAN on a slab", "program": "dft"}, "notes": ["The cut breaks 20.8 Sc–Sn (3.04 to 3.33 Å) and 16.4 Sn–Sn (2.95 to 3.59 Å) bonds per nm², for the two new faces together.", "The slab is bare and stoichiometric. A learned potential (PET-OMat) chose its cut and starting positions, from which r²SCAN relaxed it.", "The values leave out spin–orbit coupling."], "caution": "Some of these results are doubtful; see the notes after them.", "values": {"surface_energy_J_per_m2": null, "work_function_eV": null}, "structure": {"origin_choice": 2, "cell": {"a": 4.241, "c": 31.395}, "sites": [["Sc", "8e", 0, 0.25, 0.0491], ["Sn", "4a", 0, 0.75, 0.125], ["Sn", "4b", 0, 0.25, 0.375], ["Sn", "8e", 0, 0.25, 0.2174]], "relaxed_in": "r²SCAN", "starting_structure": "a measured one from the Crystallography Open Database", "slab": {"atoms": 36, "thickness_A": 12.6, "surface_cell": {"a": 4.24, "b": 15.98, "gamma": 97.6}}}, "ground_state": {"method": "r²SCAN", "program": "dft", "energy_above_hull_meV_per_atom": 0, "magnetic_order": "none"}, "notes_on_the_results": {"notes": ["More than 3.5 Å below the face, neighbouring atoms move 0.7 Å against each other as the slab relaxes, so it may no longer be a piece of this crystal. So its figures are unreliable, and none is given as a value."], "on_the_method": {"known_error": "None applies, since it gives no value."}}, "run_times": {"this_property": ["The learned potential PET-OMat, first guess at the structure, which DFT may not use (12 atoms): 22 s on 4 vCPUs (AMD EPYC).", "The learned potential PET-OMat, screening and relaxations of candidate slabs, 3 runs (at most 112 atoms): from 83 s (1 face) to 6.1 min (14 faces) on 16 vCPUs (AMD EPYC), summing to 9.0 min.", "r²SCAN relaxation in a fixed cell, 4 runs (cell with vacuum): from 13 s (12 atoms, 81 k-points, 4 steps) to 2.6 min (36 atoms, 27 k-points, 10 steps) on 16 vCPUs (AMD EPYC), summing to 5.6 min.", "r²SCAN single point, 7 runs: from 17 s (12 atoms, 169 k-points, cell with vacuum) to 1.8 min (36 atoms, 52 k-points, cell with vacuum) on 16 vCPUs (AMD EPYC), summing to 6.8 min.", "Together these used 5.7 vCPU-hours.", "These runs were for 4 cuts of its faces together."]}}